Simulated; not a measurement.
{"formula": "CaPO3F·2H2O", "space_group": "P-1", "property": "lattice thermal conductivity", "of": {"temperature_K": 300}, "method": {"name": "the phonons' Boltzmann equation with three-phonon, four-phonon and isotope scattering, and wave-like tunnelling between branches, on forces from r²SCAN+rVV10", "program": "The DFT code, phono3py 4.13 and FourPhonon 1.3, with our own scripts for the force constants", "known_error": "In our tests near 300 K, some in PBEsol, crystals that were too anharmonic for this method or had imaginary modes came out at 0.3 to 4 times the measured value."}, "notes": ["An element's sites are numbered in the order in which the structure lists them.", "Wavevectors q are in the reciprocal axes of the conventional cell.", "The remaining notes are on the crystal's structure and ground state.", "The gap in r²SCAN+rVV10 is typically 20 to 30% too narrow, by our tests."], "caution": "Some of these results are doubtful; see the notes after them.", "values": {"conductivity_W_per_m_K": null}, "structure": {"cell": {"a": 5.702, "b": 5.96, "c": 8.252, "alpha": 109.26, "beta": 92.33, "gamma": 113.85}, "sites": [["Ca", "2i", 0.0251, 0.3282, 0.1493], ["H", "2i", 0.1129, 0.8656, 0.3668], ["H", "2i", 0.1937, 0.7764, 0.5101], ["H", "2i", 0.2255, 0.2943, 0.4785], ["H", "2i", 0.394, 0.2122, 0.3395], ["P", "2i", 0.4445, 0.1494, 0.8469], ["O", "2i", 0.0804, 0.7103, 0.3949], ["O", "2i", 0.2528, 0.1493, 0.967], ["O", "2i", 0.2238, 0.2152, 0.3549], ["O", "2i", 0.2692, 0.6963, 0.0671], ["O", "2i", 0.3601, 0.8678, 0.7162], ["F", "2i", 0.4128, 0.3066, 0.7306]], "relaxed_in": "r²SCAN+rVV10", "starting_structure": "a measured one from the Crystallography Open Database"}, "ground_state": {"method": "r²SCAN+rVV10", "program": "dft", "energy_above_hull_meV_per_atom": 27, "magnetic_order": "none"}, "notes_on_the_results": {"notes": ["The conductivity isn't settled, since the calculation gives its phonons a mean width of 11.9% of their frequencies, which is too wide for the method, whose limit is 8%. That width may be the method's error, since the crystal has stiff bonds, with phonons up to 3699 cm⁻¹, and where such bonds swing, as in a molecular ion, this method can overstate four-phonon scattering. Without four-phonon scattering, whose calculated rates are unsure once they are so high, the mean width would be 3.2%. The fitted force constants give no imaginary phonon.", "Much of the heat would pass by tunnelling between modes, which this method overestimates in a crystal of weakly bound layers, chains or molecules. The solution itself came to 1.94 W/(m K), as a mean over directions. That and the figures below may be far off, and count as no values. In our tests, crystals that were too anharmonic mostly came out at 0.4 to 0.9 times their measured conductivities, but CuI at 4 times. The force constants were fitted to the forces in 142 randomly displaced supercells, with Born charges found by perturbation theory with r²SCAN.", "By direction, the solution came to 1.97 W/(m K) along a, 1.89 along b and 1.94 along c, and its principal values are 1.76, 1.91 and 2.16. The lowest lies 43° from c. The lowest isn't settled, since much of it is tunnelling between modes, which this method overestimates across weakly bound layers or chains.", "The heat capacity is 2.39 MJ/(m³ K). In displacements as large as classical thermal motion's, the cubic forces are 17% of the harmonic ones. The strongest bonds set that figure, which says little of a loosely held atom. Over all the modes, most of which carry little heat, the phonons' widths are on average 11.9% of their frequencies, and would be 3.2% without four-phonon scattering. Four-phonon collisions make 34% of the scattering of those that carry the heat.", "Half of the heat is carried by phonons below 54 cm⁻¹, and nine tenths below 180, in a spectrum that reaches 3699 and whose widest gap runs from 1664 to 3219. Half is carried by free paths of over 9.4 nm, in modes that hold 0.79% of the heat capacity. Half is carried by phonons that are faster than 2.6 km/s, and half by those that live longer than 3.4 ps. These medians follow whichever modes still carry the heat, so more scattering can raise them.", "By frequency, in steps of 50 cm⁻¹ from zero, the shares of the heat are 42, 37, 8, 6, 3 and 2%, with 3% above 300. By branch, counted from the lowest at each wavevector, the first 6 carry 29, 27, 20, 2, 1 and 1%, and the other 66 together 19%.", "These are the 8 modes with the largest shares of the heat on this mesh of 245 wavevectors, each with its number of equivalent wavevectors, its frequency, speed and lifetime, and their joint share: branch 3 at q = (1/7, 0, 0), ×2, 58 cm⁻¹, 5.8 km/s, 5.2 ps, 4.3%; branch 2 at q = (0, 1/7, 0), ×2, 28 cm⁻¹, 3.0 km/s, 14 ps, 3.0%; branch 3 at q = (1/7, −1/7, 0), ×2, 50 cm⁻¹, 5.2 km/s, 4.4 ps, 2.9%; branch 3 at q = (0, 0, 1/5), ×2, 46 cm⁻¹, 4.9 km/s, 4.9 ps, 2.7%; branch 2 at q = (1/7, −1/7, 0), ×2, 32 cm⁻¹, 3.5 km/s, 8.8 ps, 2.6%; branch 2 at q = (0, 1/7, −1/5), ×2, 36 cm⁻¹, 3.7 km/s, 6.8 ps, 2.3%; branch 1 at q = (0, 1/7, 0), ×2, 23 cm⁻¹, 2.8 km/s, 12 ps, 2.1%; branch 3 at q = (0, 1/7, 0), ×2, 50 cm⁻¹, 5.0 km/s, 3.5 ps, 2.0%. The modes nearest Γ also stand for the longer waves that the mesh misses, so their shares, and those of the lowest frequencies, depend on the mesh. The four-phonon rates are sampled at random, so the lifetime and share of a mode that is scattered mostly that way can be far off.", "It would be 35% higher without four-phonon scattering, the same with one isotope of each element, and the same by relaxation times. Tunnelling between modes gives 46% of it, or 0.89 W/(m K), which is left out of the shares of the heat above. Our own correction for the longest sound waves, which phono3py's mesh samples poorly, gives 10% of the conductivity. In grains of 100 nm, whose walls scatter every phonon, it is 1.81 W/(m K), or 93% as much. That includes 0.89 W/(m K) of tunnelling, which was calculated again with the walls' scattering added to the modes' widths. Of the heat in those grains, tunnelling aside, half is carried below 58 cm⁻¹ and nine tenths below 195, and the lowest three branches carry 73%. Tunnelling isn't calculated again for the mean values without four-phonon scattering and with one isotope of each element, but is held at 0.89 W/(m K).", "By the fitted force constants, the lowest optical mode at Γ is 87 cm⁻¹, with 50% of its kinetic energy on O (19% on O2 and 13% on O1) and 38% on F; and the lowest mode of the waves that double the cell, at q = (0, 0, 1/2), is 36 cm⁻¹, moving the atoms mostly along b, with 44% of its kinetic energy on O (10% on O2), 25% on Ca, 19% on P and 11% on F. Under 40 cm⁻¹ the fit can be off by tens of cm⁻¹, and can hide a weak instability. A mode can be low because its atoms are heavy, so these shares needn't show which atom is held most loosely.", "At 300 K its phonons are strongly damped. Heat then also shifts their frequencies, which is left out, and can change the value by a third or more. The widths and the four-phonon share may be too high, and the conductivity too low, since the crystal has stiff bonds, with phonons up to 3699 cm⁻¹, and where such bonds swing, as in a molecular ion, this method can overstate four-phonon scattering. Hydrogen's zero-point motion is large, and its effect on the force constants is left out. In our test, r²SCAN gave LiH 1.5 times its measured conductivity, and NaH 3 times a pressed pellet's.", "A separate calculation of its harmonic spectrum, by frozen waves, found no imaginary mode at its own wavevectors.", "The remaining notes are on the crystal's structure and ground state.", "Its volume ends 5% smaller than in the measured structure from which it began. The calculation leaves out thermal and zero-point expansion."]}, "run_times": {"this_property": ["Drawing of randomly displaced supercells: 4 s on 4 vCPUs (AMD EPYC).", "r²SCAN+rVV10 single point, 146 runs: from 6 s (72 atoms, 4 k-points) to 19 s (120 atoms, 6 k-points) on 16 vCPUs (AMD EPYC), summing to 26 min.", "r²SCAN DFPT permittivity and Born charges with their ground state (24 atoms, 48 k-points, further k-points of its own for the field's response): 16 s on 16 vCPUs (AMD EPYC).", "phono3py and FourPhonon, phonon Boltzmann transport with three-phonon scattering and randomly sampled four-phonon processes, after a fit of force constants to given forces (24 atoms, 245 three-phonon q-points): 21 min on 16 vCPUs (AMD EPYC).", "Together these used 13 vCPU-hours."]}}